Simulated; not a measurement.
{"formula": "MgRhSn", "space_group": "F-43m", "property": "Mössbauer parameters", "of": {"nucleus": "119Sn"}, "method": {"name": "r²SCAN", "program": "dft", "known_error": "In our tests its isomer shifts missed 27 measured ones by 0.12 mm/s on average, and its splittings were typically a quarter off, and too large for tin(II)."}, "notes": ["The parameters are for atoms at rest. Velocities are for the γ ray of 23.87 keV.", "The isomer shift is against CaSnO₃ or SnO₂, from the density at the nucleus by a straight line that is fitted to the measured shifts of 27 sites. How well it ranks similar crystals hasn't been tested.", "The values leave out spin–orbit coupling."], "caution": "The crystal's structure or ground state is in some doubt; see the notes after the results.", "structure": {"cell": {"a": 6.218}, "sites": [["Mg", "4a", 0, 0, 0], ["Rh", "4c", 0.25, 0.25, 0.25], ["Sn", "4b", 0.5, 0.5, 0.5]], "relaxed_in": "r²SCAN", "starting_structure": "a calculated one from the Alexandria database"}, "values": {"sites": {"Sn": {"isomer_shift_mm_per_s": 1.74, "quadrupole_splitting_mm_per_s": 0}}}, "ground_state": {"method": "r²SCAN", "program": "dft", "energy_above_hull_meV_per_atom": 46, "magnetic_order": "none"}, "notes_on_the_results": {"notes": ["By Löwdin's projections, Sn's valence shell holds 1.55 s and 3.02 p electrons. These counts move charge from anions to cations, so they compare only between sites with like neighbours, and to about 0.03 electron. In a few test crystals an s electron was worth about +3.6 mm/s of shift, and a p electron −0.4.", "The remaining notes are on the crystal's structure and ground state.", "Another structure of this formula, one from Alexandria in space group P4/nmm, lies 35 meV per atom below the crystal."]}, "run_times": {"this_property": ["r²SCAN single point with electric field gradients, 2 runs (3 atoms): 15 s (26×26×26 k-mesh) and 19 s (19×19×19 k-mesh) on 4 vCPUs.", "r²SCAN single point (3 atoms, 15×15×15 k-mesh): 15 s on 4 vCPUs (Intel Xeon).", "Together these used 3.3 vCPU-minutes."]}}